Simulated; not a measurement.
{"formula": "CsHg(NO3)Cl2", "space_group": "P6_3/mmc", "property": "refractive index and optical absorption", "method": {"name": "r²SCAN by independent particles, moved to HSE06's gap, without excitons, local fields, phonons or spin–orbit coupling", "program": "dft", "known_error": "In our tests on 54 crystals with direct gaps over 1.2 eV, it missed the refractive index measured below the gap by 3% on average, while Abbe numbers were about a quarter too high, and absorption near the edge was often only half the measured."}, "notes": ["If p, d or f levels of Hg form a band edge, spin–orbit coupling mixes them, which can brighten a weak or forbidden transition, though not one that parity forbids, and can shrink the spread between polarisations.", "The nitrate ion also absorbs light near 4.1 eV, by an excitation within the ion, which a band gap leaves out (in water at 303 nm: Holliman et al., 2017, Sci. Rep. 7, 11105).", "The remaining notes are on the crystal's structure and ground state.", "The gap in r²SCAN is typically 20 to 30% too narrow, by our tests."], "caution": "Some of these results are doubtful; see the notes after them.", "values": {"refractive_index_at_long_wavelengths": 1.7, "electronic_permittivity": 2.89, "refractive_index_at_589_nm": 1.72, "refractive_index_at_589_nm_by_polarisation": {"across c": 1.7, "along c": 1.76}, "birefringence_at_long_wavelengths": 0.049, "birefringence_at_589_nm": 0.053, "abbe_number": 43, "onset_of_direct_absorption_at_1_per_μm_eV": 5.48, "onset_above_band_gap_eV": 0.64, "onset_of_direct_absorption_at_10_per_μm_eV": 6.36, "direct_absorption_at_589_nm_per_μm": 0, "efficiency_of_an_ideal_solar_cell_0.5_μm_thick_by_direct_absorption_percent": 0.0}, "measured": ["Measured: size of the birefringence 0.145 (at 546 nm)."], "structure": {"cell": {"a": 5.934, "c": 11.501}, "sites": [["Cs", "2a", 0, 0, 0], ["Hg", "2c", "1/3", "2/3", 0.25], ["N", "2d", "1/3", "2/3", 0.75], ["Cl", "4f", "1/3", "2/3", 0.0494], ["O", "6h", 0.7889, 0.5778, 0.25]], "relaxed_in": "r²SCAN", "starting_structure": "a calculated one from the Open Quantum Materials Database"}, "ground_state": {"method": "r²SCAN", "program": "dft", "energy_above_hull_meV_per_atom": 0, "magnetic_order": "none"}, "notes_on_the_results": {"notes": ["Every transition is moved up by 1.38 eV, which makes the least direct gap 4.84 eV, as in HSE06. That is also its band gap.", "The transition across r²SCAN's least direct gap, at Γ, is forbidden or nearly so: its Kane energy 2|p|²/m is under 0.01 eV. The first transition at that point whose mean Kane energy is 1 eV or more lies 1.08 eV higher.", "Direct absorption that is under 1 per μm, but can still matter in a thick piece, begins at the least direct gap of 4.84 eV.", "Some polarisation reaches 1 per μm at 5.43 eV, but from 5.52 to 5.88 eV none does, and only at 6.11 eV do they all. By axis, it is first reached at 5.43 eV across c and 6.11 eV along c. In between, the strongest absorption falls back to 0.00 per μm, at 5.79 eV.", "Up to 12 eV, the mean ε₂, smoothed, has 5 peaks, of which the lowest in energy and the most prominent are 6.2 at 7.0 eV, 7.8 at 8.1 eV, 2.2 at 9.3 eV and 2.8 at 11.5 eV.", "A weaker band lies below the main absorption, and the onset at 1 per μm may be either's.", "The onsets share the error of HSE06's gap. In our tests on crystals other than halides to which it gave 4 to 6 eV, HSE06 missed 14 measured band gaps by 0.4 eV on average, nearly always too narrow, and 28 edges of absorption by as much, either way."]}, "run_times": {"this_property": ["HSE06 single point with band energies (16 atoms, 32 k-points, bands at 2 k-points): 40 s on 16 vCPUs (AMD EPYC).", "r²SCAN single point with independent-particle optics, 2 runs (16 atoms, 75 k-points): 15 s (1 k-point for the optics, 31 empty bands) and 5.2 min (66 empty bands) on 4 vCPUs (AMD EPYC).", "Together these used 32 vCPU-minutes."]}}